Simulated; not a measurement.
{"formula": "AgSbO3", "space_group": "Fd-3m", "property": "the gap and the moments in a hybrid functional", "method": {"name": "a hybrid functional, starting from the crystal as relaxed in r²SCAN", "program": "dft", "settings": {"hybrid": "B3LYP"}, "run_in": "B3LYP", "as_run": ["The DFT code calculated the crystal as relaxed in r²SCAN, with no atom moved, in B3LYP, which has 20% exact exchange at every range, with parameters fitted to molecules."], "in_general": "Bands and any moments are made self-consistent in the hybrid from the ground state's magnetic order, with atoms held and without spin–orbit coupling. The less a crystal screens, the more exact exchange it needs. In our tests against 125 nonmagnetic solids' measured gaps, HSE06 was mostly nearer where PBE0 gave under 5 eV, which averaged 0.5 too wide. PBE0 was nearer above. Beyond 6.5 eV both fell short. The DFT code gives the levels and the moments, and our own scripts find the band edges among them."}, "notes": ["The DFT code calculated the crystal as relaxed in r²SCAN, with no atom moved, in B3LYP, which has 20% exact exchange at every range, with parameters fitted to molecules."], "structure": {"origin_choice": 2, "cell": {"a": 10.285}, "sites": [["Ag", "16c", 0, 0, 0], ["Sb", "16d", 0.5, 0.5, 0.5], ["O", "48f", 0.4257, 0.125, 0.125]], "relaxed_in": "r²SCAN", "starting_structure": "a measured one from the Crystallography Open Database"}, "values": {"band_gap_by_B3LYP_in_eV": 2.37}, "notes_on_the_results": {"notes": ["Band gap (B3LYP): 2.37 eV, indirect, from L to Γ. The least direct gap is 2.38 eV, at Γ. r²SCAN's own gap is 0.95 eV, and direct."]}, "run_times": {"this_calculation": ["B3LYP single point (20 atoms, 4×4×4 k-mesh): 42 s on 16 vCPUs (Intel Xeon).", "B3LYP single point with band energies (20 atoms, 4×4×4 k-mesh, bands at 1 k-point): 75 s on 16 vCPUs (Intel Xeon).", "Together these used 31 vCPU-minutes."]}}